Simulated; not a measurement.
{"material": "amorphous SiO₂/largely crystalline HfO₂ with an oxide layer of 75% Cs and 25% Mg", "family": "dipole layers between amorphous silica and largely crystalline hafnia", "design": {"dopant": "Cs", "codopant": "Mg", "share": 25}, "added_cations_1e14_per_cm2": {"Cs": 5.44, "Mg": 1.81}, "method": "Learned potentials made this structure. NEP89 quenched the two films, and PET-MAD relaxed them, and then, with every mass set to 25 u, melted the middle of the stack at 5000 K, held it at 3200 K for 4.5 ps, cooled it to 1400 K in 9 ps and then to 100 K, and relaxed it. r²SCAN at 500 eV (PAW, Γ point, dipole correction) then relaxed it for up to 12 steps, towards 0.12 eV/Å. Atoms tagged 0 stayed where the potentials put them, and those tagged 2 moved as one body. The undoped stacks' and crystalline oxides' values were calculated beforehand in the DFT code, with the same PAW files. A threshold shift is the vacuum step of a blank, which is the same stack with a layer of HfO₂, less this stack's.", "check_against_measurements": "This method missed its check: for six elements, differences between mean shifts were 0.32 V off, where 0.25 was allowed and predicting no change gives 0.44. That supports a large change's direction, and not its size. The other quantities are unchecked. No measured shift was compared for Cs.", "limits": "There is no silicon channel, gate metal or fixed charge, and the layer was put at the interface by hand. The potentials have no explicit long-range electrostatics. PET-MAD's energies favour large dipoles more than r²SCAN's do, so it probably exaggerates differences between layers. The slab's free faces can set its gap. The melt's height is fixed by an assumed volume for each oxide, which the added thickness mostly repeats.", "note": "This is one small glass. Its step scatters from glass to glass by 0.6 to 1.2 V, depending on the layer, so only the mean of many is a prediction. A state's shares are as the DFT code divides it among the atoms, and another division would give other shares.", "zero_of_the_shifts": "The blank only adds HfO₂ to HfO₂, which should shift nothing, yet its vacuum step lies 0.26 ± 0.05 V from that of the stack with no layer, for an unknown cause. So the zero of these shifts is unsure by about that much, and those from the blank were mostly more negative than the measured ones.", "threshold_shift_of_all_cells_V": {"mean": -1.752, "standard_error": 0.116, "cells": 122, "mean_from_the_stack_with_no_layer": -1.481}, "r2SCAN": {"vacuum_step_hafnia_less_silica_eV": 1.413, "slab_gap_eV": 2.503, "highest_filled_state_shares": {"O": 0.93, "Si": 0.0, "Hf": 0.03, "Cs": 0.04, "Mg": 0.01}, "lowest_empty_state_shares": {"O": 0.67, "Si": 0.27, "Hf": 0.0, "Cs": 0.05, "Mg": 0.0}, "threshold_shift_V": -3.089, "largest_force_left_eV_per_angstrom": 0.07, "dopants": {"Cs": {"effective_coordination_number": 5.54, "oxygen_bond_angstrom": 3.015, "share_of_its_oxygens_on_Si": 0.53, "share_of_its_oxygens_on_Hf": 0.47}, "Mg": {"effective_coordination_number": 3.84, "oxygen_bond_angstrom": 1.967, "share_of_its_oxygens_on_Si": 0.12, "share_of_its_oxygens_on_Hf": 0.88}}, "Si_O_Si_bridges": 47, "oxygens_on_one_Si": 2, "O_O_bonds": 0}, "structure_from_the_learned_potentials": {"cell_angstrom": [10.5, 10.5, 30.0], "elements": "O O O O Si O O Si Si Si O O Si O O O O Si Si O O O O O Si Si O Si O O O O O Si Si Si O Si Si Si Si O O O O O O Si O O O O O O O O O O Si Si Si O O Si O O Si O O O Si O O O Hf O O Hf O O O Hf O O Hf O Hf Hf O O O O Hf Hf Hf O O O Hf Hf O O O O O O O Hf Hf Hf Hf O O Hf Hf O O O O Hf O O Hf Hf O Hf O Hf O O O Hf O O O O O O Hf O O O O O O Cs Cs O Cs Mg Mg Cs O O Cs O Cs", "tags": "0100101111100111011011101001101010000000011100100110101000010000011011102121121212222122211211122112222222111111122211111211211212121212222212111111111111111", "positions_angstrom": [[6.782, 2.084, 7.508], [9.445, 8.543, 10.567], [2.41, 1.189, 8.305], [6.141, 0.869, 5.268], [1.212, 6.495, 12.151], [6.708, 7.78, 6.537], [5.439, 7.31, 12.645], [10.447, 0.95, 11.505], [10.496, 5.406, 9.77], [6.491, 8.341, 11.955], [2.428, 3.176, 12.088], [4.824, 8.987, 5.389], [7.979, 6.825, 6.955], [4.899, 2.056, 11.973], [4.894, 5.91, 9.922], [1.041, 6.409, 10.53], [10.348, 5.186, 8.19], [2.457, 0.332, 9.696], [8.427, 7.478, 9.863], [9.706, 1.882, 7.911], [1.382, 0.856, 10.787], [7.991, 8.452, 12.748], [9.027, 6.0, 10.284], [5.014, 4.557, 7.705], [5.217, 0.677, 11.123], [10.426, 5.354, 6.575], [1.465, 5.712, 6.123], [0.882, 3.617, 11.922], [2.127, 9.302, 9.334], [2.702, 5.34, 8.401], [0.298, 3.943, 10.43], [10.083, 3.88, 6.018], [10.476, 2.329, 12.388], [9.359, 0.531, 8.745], [7.016, 2.098, 5.895], [4.957, 0.007, 5.996], [5.346, 5.989, 5.447], [6.513, 0.741, 8.365], [1.21, 9.049, 8.029], [5.143, 7.518, 6.056], [9.977, 2.309, 6.364], [6.967, 7.812, 10.485], [10.09, 10.194, 12.492], [0.708, 5.025, 12.754], [9.336, 6.486, 6.079], [7.905, 10.429, 8.384], [3.844, 0.232, 10.467], [2.366, 6.455, 7.274], [0.948, 1.643, 6.029], [5.862, 9.885, 11.921], [6.194, 1.104, 9.905], [7.331, 5.355, 7.144], [0.131, 7.611, 12.752], [8.602, 1.874, 5.555], [3.918, 3.488, 9.956], [1.222, 7.476, 7.819], [6.362, 3.542, 5.495], [3.753, 7.246, 6.92], [2.174, 0.802, 6.709], [4.235, 6.184, 13.039], [5.979, 4.816, 6.425], [10.334, 9.829, 8.304], [5.356, 10.391, 7.594], [4.13, 4.898, 9.022], [1.809, 9.721, 6.681], [2.758, 6.769, 12.507], [3.965, 3.402, 11.574], [3.577, 0.885, 5.889], [9.348, 0.979, 10.314], [4.553, 4.685, 12.384], [9.53, 8.694, 12.176], [8.545, 7.534, 8.274], [7.643, 5.628, 22.905], [5.975, 10.117, 17.516], [2.392, 6.747, 23.202], [2.409, 7.482, 20.935], [4.998, 7.378, 18.619], [9.394, 1.495, 23.203], [9.403, 6.975, 21.086], [7.641, 8.154, 22.713], [6.048, 7.678, 15.897], [4.142, 4.163, 24.302], [4.133, 2.906, 22.719], [5.892, 8.119, 24.665], [2.391, 1.498, 23.203], [10.259, 4.507, 19.588], [5.894, 6.745, 23.197], [4.141, 9.412, 24.3], [2.394, 5.313, 24.732], [5.836, 6.837, 21.079], [0.758, 10.038, 19.389], [0.639, 8.153, 22.716], [7.828, 8.315, 20.65], [5.615, 0.37, 19.301], [2.348, 0.72, 18.829], [5.895, 5.311, 24.725], [0.64, 2.904, 22.721], [2.449, 0.525, 16.968], [4.036, 2.97, 20.66], [5.893, 1.496, 23.202], [9.393, 2.868, 24.673], [2.389, 8.12, 24.671], [5.892, 0.06, 24.728], [2.393, 0.062, 24.729], [4.141, 0.381, 22.91], [7.641, 2.903, 22.718], [8.607, 7.363, 16.898], [6.895, 8.254, 17.539], [7.466, 2.956, 20.554], [9.354, 5.997, 18.36], [4.297, 8.122, 20.458], [2.649, 4.371, 20.584], [9.383, 9.544, 21.024], [0.642, 9.409, 24.3], [7.643, 9.408, 24.298], [9.393, 0.058, 24.73], [5.686, 4.154, 20.638], [8.162, 9.407, 18.847], [7.537, 6.924, 19.099], [9.316, 0.472, 19.384], [5.254, 4.886, 17.55], [7.643, 0.379, 22.911], [0.946, 3.384, 20.628], [6.01, 5.556, 19.251], [9.391, 8.117, 24.668], [0.519, 8.244, 20.498], [4.221, 1.888, 18.943], [7.644, 4.162, 24.298], [5.806, 1.682, 21.126], [9.391, 5.311, 24.727], [3.738, 9.858, 19.593], [0.643, 4.16, 24.304], [2.396, 1.716, 21.094], [5.891, 2.871, 24.67], [9.752, 4.721, 16.904], [0.643, 0.377, 22.91], [0.644, 5.626, 22.911], [2.391, 2.87, 24.675], [9.394, 6.745, 23.198], [4.134, 8.156, 22.716], [1.299, 2.49, 18.858], [4.141, 5.63, 22.91], [7.709, 4.36, 19.108], [9.602, 1.381, 17.68], [6.036, 9.375, 20.602], [4.274, 9.807, 15.156], [7.136, 3.917, 10.106], [7.385, 1.486, 19.229], [2.722, 3.456, 16.326], [10.186, 3.19, 17.969], [4.836, 6.323, 16.365], [8.233, 5.874, 14.656], [9.389, 2.006, 20.897], [0.288, 7.291, 18.792], [0.161, 9.313, 16.316], [4.112, 5.981, 14.608], [7.068, 2.582, 16.592]]}, "structure_after_r2SCAN": {"cell_angstrom": [10.5, 10.5, 30.0], "elements": "O O O O Si O O Si Si Si O O Si O O O O Si Si O O O O O Si Si O Si O O O O O Si Si Si O Si Si Si Si O O O O O O Si O O O O O O O O O O Si Si Si O O Si O O Si O O O Si O O O Hf O O Hf O O O Hf O O Hf O Hf Hf O O O O Hf Hf Hf O O O Hf Hf O O O O O O O Hf Hf Hf Hf O O Hf Hf O O O O Hf O O Hf Hf O Hf O Hf O O O Hf O O O O O O Hf O O O O O O Cs Cs O Cs Mg Mg Cs O O Cs O Cs", "tags": "0100101111100111011011101001101010000000011100100110101000010000011011102121121212222122211211122112222222111111122211111211211212121212222212111111111111111", "positions_angstrom": [[6.782, 2.084, 7.508], [9.479, 8.566, 10.539], [2.41, 1.189, 8.305], [6.141, 0.869, 5.268], [1.239, 6.519, 12.119], [6.708, 7.78, 6.537], [5.437, 7.358, 12.525], [10.438, 0.976, 11.503], [10.499, 5.409, 9.775], [6.523, 8.378, 11.92], [2.428, 3.175, 12.048], [4.824, 8.987, 5.389], [7.979, 6.825, 6.955], [4.916, 2.096, 11.968], [4.9, 5.933, 9.886], [1.061, 6.412, 10.492], [10.348, 5.186, 8.19], [2.456, 0.336, 9.706], [8.454, 7.501, 9.867], [9.706, 1.882, 7.911], [1.364, 0.86, 10.768], [8.012, 8.485, 12.692], [9.036, 6.015, 10.283], [5.014, 4.557, 7.705], [5.22, 0.717, 11.116], [10.426, 5.354, 6.575], [1.465, 5.712, 6.123], [0.885, 3.634, 11.913], [2.145, 9.306, 9.316], [2.702, 5.34, 8.401], [0.299, 3.943, 10.412], [10.083, 3.88, 6.018], [10.466, 2.357, 12.376], [9.359, 0.531, 8.745], [7.016, 2.098, 5.895], [4.957, 0.007, 5.996], [5.346, 5.989, 5.447], [6.513, 0.741, 8.365], [1.21, 9.049, 8.029], [5.143, 7.518, 6.056], [9.977, 2.309, 6.364], [6.988, 7.845, 10.442], [10.087, 10.224, 12.479], [0.731, 5.052, 12.71], [9.336, 6.486, 6.079], [7.905, 10.429, 8.384], [3.837, 0.261, 10.483], [2.366, 6.455, 7.274], [0.948, 1.643, 6.029], [5.919, 9.937, 11.861], [6.168, 1.156, 9.876], [7.331, 5.355, 7.144], [0.169, 7.643, 12.691], [8.602, 1.874, 5.555], [3.939, 3.517, 9.962], [1.222, 7.476, 7.819], [6.362, 3.542, 5.495], [3.753, 7.246, 6.92], [2.174, 0.802, 6.709], [4.26, 6.267, 13.028], [5.979, 4.816, 6.425], [10.334, 9.829, 8.304], [5.356, 10.391, 7.594], [4.13, 4.898, 9.022], [1.809, 9.721, 6.681], [2.779, 6.797, 12.459], [3.967, 3.44, 11.59], [3.577, 0.885, 5.889], [9.338, 0.994, 10.304], [4.539, 4.724, 12.399], [9.552, 8.718, 12.159], [8.545, 7.534, 8.274], [8.264, 5.679, 22.405], [6.614, 10.196, 17.012], [3.012, 6.798, 22.701], [3.016, 7.532, 20.43], [5.514, 7.384, 18.136], [10.014, 1.547, 22.703], [10.008, 7.016, 20.555], [8.261, 8.206, 22.213], [6.53, 7.694, 15.477], [4.762, 4.215, 23.801], [4.754, 2.958, 22.218], [6.512, 8.171, 24.164], [3.011, 1.55, 22.703], [10.933, 4.575, 19.055], [6.514, 6.797, 22.696], [4.761, 9.464, 23.799], [3.014, 5.364, 24.231], [6.453, 6.889, 20.572], [1.385, 10.06, 18.896], [1.259, 8.205, 22.215], [8.454, 8.381, 20.155], [6.247, 0.423, 18.825], [2.965, 0.756, 18.392], [6.515, 5.363, 24.225], [1.26, 2.956, 22.22], [3.038, 0.578, 16.524], [4.666, 3.023, 20.172], [6.513, 1.548, 22.701], [10.013, 2.92, 24.173], [3.01, 8.172, 24.171], [6.512, 0.112, 24.228], [3.013, 0.114, 24.229], [4.762, 0.433, 22.409], [8.262, 2.955, 22.217], [9.199, 7.432, 16.351], [7.542, 8.317, 17.022], [8.096, 2.996, 20.08], [9.946, 6.018, 17.903], [4.899, 8.173, 19.987], [3.275, 4.402, 20.044], [9.997, 9.607, 20.523], [1.262, 9.46, 23.8], [8.263, 9.46, 23.798], [10.013, 0.11, 24.23], [6.324, 4.188, 20.166], [8.789, 9.47, 18.34], [8.131, 7.004, 18.57], [9.946, 0.526, 18.872], [5.91, 4.923, 17.106], [8.263, 0.43, 22.411], [1.564, 3.428, 20.133], [6.644, 5.601, 18.805], [10.011, 8.169, 24.167], [1.131, 8.273, 19.993], [4.844, 1.932, 18.448], [8.264, 4.214, 23.798], [6.43, 1.715, 20.616], [10.011, 5.363, 24.227], [4.371, 9.901, 19.101], [1.263, 4.212, 23.804], [3.027, 1.764, 20.582], [6.511, 2.923, 24.169], [10.258, 4.752, 16.42], [1.263, 0.429, 22.41], [1.264, 5.678, 22.411], [3.011, 2.922, 24.175], [10.014, 6.796, 22.698], [4.754, 8.208, 22.215], [1.872, 2.493, 18.378], [4.761, 5.681, 22.41], [8.375, 4.456, 18.692], [10.205, 1.4, 17.143], [6.658, 9.414, 20.091], [4.773, 9.868, 14.862], [7.106, 3.974, 10.259], [8.019, 1.549, 18.731], [3.482, 3.501, 16.049], [10.806, 3.219, 17.445], [5.232, 6.52, 16.25], [8.457, 5.758, 14.388], [10.025, 2.074, 20.377], [0.893, 7.337, 18.268], [0.868, 9.233, 15.916], [4.197, 6.176, 14.594], [7.697, 2.492, 16.102]]}, "run_times": ["melt and quench of 2 cells with the learned potential PET-MAD, 64 runs (157 atoms): 2,923 to 5,324 s each on 4 vCPUs (AMD EPYC, Intel Xeon).", "r²SCAN relaxation, 126 runs (157 atoms): 111 to 1,093 s each on 16 vCPUs (AMD EPYC, Intel Xeon).", "HSE06 single point, 4 runs (157 atoms): 379 to 848 s each on 16 vCPUs (AMD EPYC, Intel Xeon)."]}